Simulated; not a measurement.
{"formula": "LaLuO3", "space_group": "Pnma", "property": "point defect", "of": {"defect": "La on Lu's site"}, "method": {"name": "r²SCAN supercell at one k-point, searched from several starting structures in PBEsol, corrected for its size, and set against HSE06's band edges", "program": "VASP 6.6.1, with our DFT code for the band edges and the permittivity, and pydefect 0.10.1 for the correction", "known_error": "This sort of defect wasn't checked systematically, but donors' levels deeper than 0.1 eV were 0.4 eV from measured ones on average, and anion vacancies' 0.6 eV; formation energies were 0.5 eV off for Schottky and Frenkel pairs, nearly all in halides, and a like calculation of neutral oxygen vacancies was 0.8 eV off."}, "notes": ["Charges from +2 to −4 were calculated, in a supercell of 80 atoms whose images lie 11.6 Å apart. There, at one mean-value k-point, away from Γ, VASP relaxed 31 defect structures with PBEsol, and then, with r²SCAN, the best at each charge that the defect held. A relaxation stops, often at its first step in the second functional, once it is predicted to gain under 4 meV more in the first or 8 meV in the second, and that gain is counted. One that runs out of steps may have up to 50 meV left. The size correction (after Kumagai and Oba) uses a static permittivity of 27 to 39 by axis.", "The remaining notes are on the crystal's structure and ground state.", "The gap in r²SCAN is typically 20 to 30% too narrow, by our tests."], "caution": "Some of these results are doubtful; see the notes after them.", "structure": {"cell": {"a": 6.009, "b": 8.373, "c": 5.818}, "sites": [["La", "4c", 0.0491, 0.25, 0.4856], ["Lu", "4a", 0, 0, 0], ["O", "4c", 0.4498, 0.25, 0.62], ["O", "8d", 0.1963, 0.5637, 0.6947]], "relaxed_in": "r²SCAN", "starting_structure": "a calculated one from the Materials Project"}, "values": {"stable_charges": null, "transition_levels": null, "formation_energy_with_fermi_level_at_valence_band_top_eV": null, "formation_energy_with_fermi_level_in_mid_gap_eV": null}, "ground_state": {"method": "r²SCAN", "program": "our DFT code", "energy_above_hull_meV_per_atom": 0, "magnetic_order": "none"}, "notes_on_the_results": {"notes": ["The band edges are HSE06's, by our DFT code, 6.4 eV apart. Aligned by the mean electrostatic potential, HSE06's valence-band top lies 0.96 eV below r²SCAN's, and its conduction-band bottom 0.70 eV above r²SCAN's, whose gap is 4.70 eV with the supercell's settings. Unless it is said below, a deep level stays put while those edges move, so its depth changes by that edge's shift.", "The defect's levels aren't settled, since r²SCAN puts Lu's 4f levels so high that they make much of the valence-band top, and would take a hole that belongs elsewhere.", "What follows is what came out all the same, and none of it is settled. As the Fermi level rises through the gap, the defect's charge goes from +2 to 0, then −1, then −2, then −3, then −4. (+2/0) isn't settled: at a charge of +1, its electron might trap itself in so polar a crystal, and no distortion that would trap it was calculated. Whatever that state's energy, the charges +2 and 0 cross 0.18 eV above the valence-band top and 6.18 eV below the conduction-band bottom. The charge of 0 may not be stable at all, since the state at a charge of +1 may lie lower. (0/−1) lies 5.32 eV above the valence-band top and 1.05 eV below the conduction-band bottom. (−1/−2) lies 5.35 eV above the valence-band top and 1.01 eV below the conduction-band bottom. (−2/−3) lies 5.48 eV above the valence-band top and 0.88 eV below the conduction-band bottom. (−3/−4) lies 5.66 eV above the valence-band top and 0.70 eV below the conduction-band bottom.", "At a charge of 0, it has 6 O at 2.32 to 2.38 Å, where Lu had 6 O at 2.20 to 2.23 Å. At a charge of −1, with one unpaired electron and 64% of the atoms' spin on two La and one Lu, it has 6 O at 2.35 to 2.42 Å, where Lu had 6 O at 2.20 to 2.23 Å, and one O atom has moved 0.7 Å off its site. At a charge of +2, it has 6 O at 2.24 to 2.45 Å, where Lu had 6 O at 2.20 to 2.23 Å, and 2 O atoms have moved 0.9 to 1.0 Å off their sites, and two O have formed a bond of 1.52 Å. At a charge of −2, with two unpaired electrons and 78% of the atoms' spin on four La and one Lu, it has 6 O at 2.38 to 2.51 Å, where Lu had 6 O at 2.20 to 2.23 Å, and lies 0.3 Å off the site, and one O atom has moved 1.0 Å off its site. At a charge of −3, with one unpaired electron and 67% of the atoms' spin on three La, it has 6 O at 2.41 to 2.56 Å, where Lu had 6 O at 2.20 to 2.23 Å, and lies 0.3 Å off the site, and one O atom has moved 1.3 Å off its site.", "Formation energy, not settled: 0.93 eV with the Fermi level in mid-gap (0.56 eV at the valence-band top and −2.72 eV at the conduction-band bottom), under the conditions of growth that favour the defect most, with chemical potentials, counted from the elements at 0 K, of 0.00 eV for La and −0.50 eV for Lu, in equilibrium with solid La₂O₃ from the Materials Project. Under the conditions that favour it least, it costs 0.12 eV more. Where the energy is below zero, the defect would form until it had moved the Fermi level.", "At a charge of −1 the defect can capture a hole from the valence-band top, which frees 5.32 eV. Its luminescence isn't settled, since its levels aren't, so these numbers are only for information. The atoms then move, by 5.0 amu^½ Å in mass-weighted distance, and give 1.29 eV to phonons, so the emission peaks at 4.02 eV. Of that relaxation, 0.34 eV is the correction for the cell's size, mostly for the ions' polarisation beyond it. The motion and its forces are only those within the cell. By the forces that set off that motion, the phonons' mean energy is 42 meV, and so the Huang–Rhys factor is 31. That makes the band 0.55 eV wide at half its height in the cold, and 0.67 eV at 300 K. The two states' parabolas cross 3.1 eV up, which is the classical barrier to capture without light. Any error in HSE06's gap passes into these energies.", "Where La has a partly filled d or f shell, its levels are less sure, since r²SCAN misplaces such a shell. The spin isn't settled, since with no unpaired electrons the charge of −2 lies only about 0.05 eV higher than with two. Much of the conduction-band bottom lies on La, whose 4f levels r²SCAN misplaces, so the defect's levels are less sure than usual. Not every starting structure settled in the search for a distortion that traps a hole at a charge of 0, so a lower state at a charge of +1 may have been missed.", "These further numbers aren't settled. With a calculated band mass of 2.2 free-electron masses, a hydrogen-like model would bind the electron at a charge of +1 by roughly 0.12 eV.", "Each charge's spin was chosen at a k-point that splits degenerate levels, and in PBEsol unless another came close there, so a higher one may be the true one. An electron that might trap itself beside it wasn't sought. This La has its usual valence at a charge of 0, so at −2, −3 and −4 the last electrons may be trapped on the host's atoms beside it. This La has no valence electron left to give once the defect's charge is 0, so at +2 the further holes are on the host's atoms. Only the nearest neighbours are listed, so longer bonds may be left out."]}, "run_times": {"this_property": ["Our DFT code, r²SCAN single point (20 atoms, 36 k-points): 9 s on 4 vCPUs (Intel Xeon 6975P-C).", "Our DFT code, HSE06 single point with band energies (20 atoms, 24 k-points, bands at 1 k-point): 79 s on 16 vCPUs (AMD EPYC).", "Our DFT code, r²SCAN single point with band energies (20 atoms, 64 k-points, bands at 4 k-points): 56 s on 4 vCPUs (Intel Xeon).", "Our DFT code, r²SCAN DFPT Γ-point phonons, permittivity and Born charges with their ground state (20 atoms, 36 k-points, further k-points of its own for the field's response): 2.8 min on 4 vCPUs (Intel Xeon 6975P-C).", "pydefect, finite-size charge corrections, 35 runs: 2 to 5 s each on 4 vCPUs, summing to 85 s.", "Its runs, timed or not, include those on the perfect crystal, and any on an element, but not those behind its hull of competing phases."]}}